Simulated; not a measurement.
{"property": "adsorption energy", "adsorbate": "NF3", "adsorbate_name": "nitrogen trifluoride", "adsorbate_formula": "F3N", "surface": "bare Al(111)", "series": ["Adsorption of fluorinating gases on bare Al(111), changing the gas", "Adsorption of the compounds MF3 on bare Al(111), changing the central atom M", "Adsorption of NF3 on the close-packed faces of bare metals, changing the metal"], "definition": "The energy of the slab with one adsorbate, less those of the relaxed clean slab and the free adsorbate, so that a negative one means binding. It has no zero-point, thermal or spin–orbit term.", "method": "Plane-wave PAW DFT, with a dipole correction and Gaussian smearing of 0.2 eV, extrapolated to none. r²SCAN+rVV10 relaxed the slabs at a cutoff of 570 eV with a shifted 2×2 mesh, and their energies are single points with a Γ-centred 3×3 mesh. rev-vdW-DF2 and vdW-DF2 each relaxed the lowest structure and its references again, with no search of its own (so a looser form may be lower in it) and with the slab scaled to its own lattice, at 510 eV (570 for vdW-DF2). The free adsorbate is in a box, at Γ with 0.01 eV of smearing. The DFT code's cutoffs are the middle of a smooth edge, and its single points have its search for lower electronic states. The slab's runs have no spin.", "slab": "The slab was cut from the bulk crystal, with 4 atomic layers. The lowest 2 are held at the bulk's places. Its cell has 64 Al, and one adsorbate on one side, which is 0.91 per nm².", "search": "The learned potential PET-MAD with D3 and another learned potential proposed poses from 208 starts and 48 further moves. DFT took a few steps in 13 trials, and went on to relax 6. The search was for the whole molecule, and didn't look for its reactions, whose products may lie much lower. Starts were put in contact, so a barrier may lie between the gas and a structure here.", "known_errors": "Against 16 measured energies of NH₃ and small organic molecules on Cu, Ag, Au and Pt, r²SCAN+rVV10 failed our check. It missed them by 0.22 eV on average (31% of their mean), always binding too strongly, and changes between like cases by 0.22 eV (42%). The other methods' errors in the energies were 11% in rev-vdW-DF2, 34% in vdW-DF2 and 55% in RPBE (4 cases). None of those adsorbates had F. Against the RPA on its own structures, on Cu, Ru, Mo and TiN, r²SCAN+rVV10 bound molecules more strongly by 0.42 eV on average (44%, in 38 cases), and atoms and radicals by 0.45 eV (12%, in 17). rev-vdW-DF2 did so by 21% and 13%. In 70 random cases, two searches that were at least as thorough as this one differed by over 0.05 eV in five (by up to 1.2 eV, or about 50%), and in a sixth only one of them found a minimum with the molecule whole. So a lower structure is missed in a few per cent or more. In 25 cases, 1.3 to 2 times the area moved the energy by 0.02 eV on average (1%), and 0.19 at most. On ten metallic faces two more held layers moved CO's and O's energies by 0.06 eV on average (2%), and by 0.13 at most.", "doubts": ["Some of these results are doubtful; see the notes after them."], "adsorption_energy_eV": {"r²SCAN+rVV10": -0.15, "rev-vdW-DF2": -0.13, "vdW-DF2": -0.18}, "agreement": "The 3 functionals agree on the sign. They span 0.05 eV, or 33% of r²SCAN+rVV10's value.", "lower_product_from_another_start": {"about": "So in r²SCAN+rVV10 the whole adsorbate is at best metastable. The barrier to this wasn't calculated and may be high, and other products may lie lower.", "binding": "It is split into N (bonded to the surface's Al) and 3 × F (bonded to the surface's Al). Within the adsorbate 3 F–N bonds opened. Within the slab 6 Al–Al bonds opened and 1 Al–Al bond formed.", "energy_from_the_same_zero_eV": {"r²SCAN+rVV10": -12.93, "rev-vdW-DF2": -12.79, "vdW-DF2": -14.98}}, "in_r²SCAN+rVV10": {"geometry": {"about": "A bond here is a distance within 0.4 Å of the sum of two covalent radii, or 0.3 Å with H.", "binding": "No atom of it is within bonding distance of the surface, and it has no ordinary hydrogen bond.", "pair_that_comes_nearest_to_a_bond_ang": {"adsorbate F to surface Al": 3.51}, "height_of_its_lowest_F_over_the_outermost_Al_ang": 3.48, "its_most_changed_bonds_free_and_adsorbed_ang": {"F–N": [[1.381, 1.384], [1.381, 1.383], [1.381, 1.382]]}, "largest_move_in_the_slab_but_for_H_ang": {"Al": 0.03}, "shortest_distance_to_its_periodic_images_ang": 9.19}, "parts_of_the_energy_eV": {"straining_the_slab": 0.0, "straining_the_adsorbate": 0.0, "joining_the_two_in_those_shapes": -0.15}, "rVV10's_term_within_the_whole_eV": -0.11, "bader_charges_e": {"warning": "Some basins in these runs were ill defined or lay off the nuclei, so these charges are less sure than usual.", "net_on_the_adsorbate's_atoms": -0.04}, "dipole_of_the_free_adsorbate_debye": 0.22, "work_function_clean_and_covered_eV": [4.17, 4.04], "vibrations": {"about": "Harmonic and unscaled. The slab is fixed. Modes against the surface are rough, and those under 100 cm⁻¹ aren't listed.", "free_per_cm": [1048, 856, 853, 647, 484, 484], "adsorbed_per_cm": [1035, 837, 835, 642, 481, 481], "change_of_zero_point_energy_on_adsorption_eV": 0.0}, "structure": {"about": "In Å, from the slab's nearest atom, with z along the outward normal.", "cell_ang": [[11.281, 0.0, 0.0], [-5.641, 9.77, 0.0], [0.0, 0.0, 24.0]], "adsorbate": ["N -0.85 -0.61 4.18", "F -0.64 -1.83 3.57", "F -2.05 -0.21 3.61", "F 0.06 0.19 3.51"], "nearest_atoms_of_the_slab": ["Al 0.00 0.00 0.00", "Al -2.82 0.00 0.02", "Al -1.41 -2.44 0.01", "Al 1.41 -2.44 0.03", "Al 1.41 2.44 0.02", "Al -1.41 2.44 0.03", "Al 2.82 0.00 0.03", "Al 0.00 -4.88 0.03", "Al -4.23 -2.44 0.03", "Al -4.23 2.44 0.04"]}}, "as_the_other_functionals_relaxed_it": {"rev-vdW-DF2": {"lattice_longer_by_percent": 1.3, "distance_from_its_F_to_Al_ang": 3.61}, "vdW-DF2": {"lattice_longer_by_percent": 2.6, "distance_from_its_F_to_Al_ang": 3.48}}, "orbital_levels_from_the_vacuum_eV": {"about": "An empty level within 1.2 eV of the vacuum is left out.", "r²SCAN+rVV10": {"free_adsorbate": {"highest_filled": -9.03}}}, "notes_on_the_results": {"doubts": ["In vdW-DF2 the lower product moved an atom of the slab by 3.1 Å, against 1.5 in r²SCAN+rVV10, and opened 31 bonds in all, against 9, so that value may be for another structure."]}, "runs_below": "They are those on the slab with its adsorbate, and any that ran out of memory. The references' had like inputs, and are left out with their warnings. The first steps were stopped after six on purpose, which the DFT code can call a failure.", "run_times": ["relaxations with a learned potential, and not DFT (68 atoms): 11 s on one shared H100.", "search for poses with the learned potential PET-MAD-S 1.6.0 and D3 (68 atoms): 684 s on 16 vCPUs (Intel Xeon).", "r²SCAN+rVV10 first steps from several poses in the DFT code, 4 runs (68 atoms): 144 to 383 s each on 8 vCPUs (AMD EPYC, Intel Xeon).", "r²SCAN+rVV10 relaxation, 4 runs (68 atoms): 16 to 58 s each on 8 vCPUs (AMD EPYC).", "r²SCAN+rVV10 forces at displaced structures, for vibrations, in the DFT code (68 atoms): 472 s on 8 vCPUs (AMD EPYC).", "r²SCAN+rVV10 single point, 4 runs (68 atoms): 40 to 133 s each on 8 vCPUs (AMD EPYC, Intel Xeon).", "rev-vdW-DF2 relaxation, 2 runs (68 atoms): 80 to 128 s each on 8 vCPUs (Intel Xeon).", "rev-vdW-DF2 single point, 2 runs (68 atoms): 24 to 28 s each on 8 vCPUs (AMD EPYC).", "vdW-DF2 relaxation, 2 runs (68 atoms): 89 to 505 s each on 8 vCPUs (AMD EPYC, Intel Xeon).", "vdW-DF2 single point, 2 runs (68 atoms): 79 to 83 s each on 8 vCPUs (Intel Xeon)."]}